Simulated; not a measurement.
{"formula": "C8H18BrLiN2O4", "space_group": "Fdd2", "property": "effective masses", "method": {"name": "r²SCAN+rVV10 without spin–orbit coupling or phonons, as the bare bands' conductivity masses, averaged over each edge's carriers at 300 K", "program": "The DFT code and BoltzTraP2 26.3.1"}, "notes": ["A carrier's mass is the harmonic mean over directions.", "The distance to the next band is the least at one k-point, among the states within 0.1 eV of the edge.", "A density-of-states mass gives the effective density of states at 300 K, and can lie under the conductivity mass where a band isn't parabolic.", "Values are capped at 50 mₑ. A heavier mass is only rough, and the interpolation's noise can make it far too light.", "Coordinates of k are in the reciprocal axes of the conventional cell.", "The remaining notes are on the crystal's structure and ground state.", "The gap in r²SCAN+rVV10 is typically 20 to 30% too narrow, by our tests."], "caution": "Some of these results are doubtful; see the notes after them.", "structure": {"cell": {"a": 14.186, "b": 14.751, "c": 12.225}, "sites": [["Li", "8a", 0, 0, 0.001], ["C", "16b", 0.0208, 0.1995, 0.3859], ["C", "16b", 0.0753, 0.2493, 0.041], ["C", "16b", 0.0966, 0.2369, 0.5613], ["C", "16b", 0.1008, 0.1645, 0.1046], ["O", "16b", 0.0555, 0.0931, 0.0894], ["O", "16b", 0.079, 0.4229, 0.417], ["N", "16b", 0.0176, 0.2577, 0.4853], ["H", "16b", 0.0099, 0.1295, 0.4112], ["H", "16b", 0.0296, 0.325, 0.4603], ["H", "16b", 0.0355, 0.2785, 0.8312], ["H", "16b", 0.0752, 0.3097, 0.0925], ["H", "16b", 0.0892, 0.2081, 0.3475], ["H", "16b", 0.0902, 0.1665, 0.5871], ["H", "16b", 0.0922, 0.2822, 0.6313], ["H", "16b", 0.0877, 0.4985, 0.7674], ["H", "16b", 0.12, 0.0079, 0.7284], ["Br", "8a", 0, 0, 0.5676]], "relaxed_in": "r²SCAN+rVV10", "starting_structure": "a measured one from the Crystallography Open Database"}, "values": {"electron_mass_mₑ": 4.5, "electron_masses_by_direction_mₑ": {"along c": 3.8, "along b": 4.8, "along a": 5.0}, "electron_density_of_states_mass_mₑ": 4.7, "effective_density_of_conduction_states_at_300_K_per_cm3": 2.5e+20, "conduction_bottom_at": "Γ", "distance_to_the_next_conduction_band_eV": 0.13, "hole_mass_mₑ": "over 50", "hole_masses_by_direction_mₑ": {"along b": "over 50", "along a": "over 50", "along c": "over 50"}, "hole_density_of_states_mass_mₑ": 25, "effective_density_of_valence_states_at_300_K_per_cm3": 3.1e+21, "valence_top_at": "Γ", "distance_to_the_next_valence_band_eV": 0.0}, "ground_state": {"method": "r²SCAN+rVV10", "program": "dft", "energy_above_hull_meV_per_atom": 120, "magnetic_order": "none"}, "notes_on_the_results": {"notes": ["Holes, whose edge lies at Γ: 69 mₑ along b, 89 along a and 140 along c, with a harmonic mean of 92. Their density-of-states mass, with all bands and valleys, is 25.0 mₑ. At the edge's own wavevector, the next band lies 0.02 eV lower. Among the states within 0.1 eV of the edge, that vertical distance falls to zero.", "With spin–orbit coupling the conduction bottom is at a point near k = (0.17, 0, 0), so the electrons' masses may differ from these.", "With spin–orbit coupling the valence top is at a point near k = (0, 0.33, 0), so the holes' masses may differ from these."], "on_the_method": {"known_error": "We have no test on bands as narrow as its electrons' and holes', whose masses depend strongly on the functional, and whose real carriers often hop as small polarons."}}, "run_times": {"this_property": ["r²SCAN+rVV10 single point with band energies, 6 runs (68 atoms, 16 k-points): from 10 s (bands at 2 k-points) to 4.2 min (bands at 320 k-points) on 16 vCPUs (AMD EPYC), summing to 9.4 min.", "BoltzTraP2, band interpolation and Boltzmann transport (68 atoms, 11 bands, 147 irreducible k-points): 8 s on 4 vCPUs (AMD EPYC).", "Together these used 2.5 vCPU-hours."]}}